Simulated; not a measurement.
{"formula": "La2Pt4Ga3Sn", "space_group": "P-4m2", "property": "optical response and colour of a metal", "method": {"name": "r²SCAN", "program": "dft", "known_error": "In our tests on 21 metals, its reflectance near 633 nm missed the measured one by 4 percentage points in the median, but by 19 to 28 in copper, TiN and AuAl₂, and in an earlier test by 38 in VN."}, "notes": ["The spectrum is that of independent particles, without local fields or spin–orbit coupling. The free electrons' damping isn't calculated, but taken as 0.1 eV. The transitions between bands are smeared by 0.1 eV, and their lifetimes, which would smooth peaks and dips, are left out.", "A reflectance is a flat surface's at normal incidence, and the colour is that of its mirror reflection in daylight. They and ε are means over polarisations. The film is free-standing and has that mean ε, and the sunlight is AM1.5G. The sphere is far smaller than the wavelength, and a value for a range is a mean over photon energy.", "r²SCAN misplaces the f levels of La, so the transitions from or to them are unreliable.", "The lowest plasmon is taken as the first energy at which ε₁ rises through zero with an ε₂ under 2, or under 5 if that zero is sharp. The strongest peak of energy loss can lie far higher. Over 8 eV ε₁ often grazes zero, so the plasmon can be many eV wide, and another zero could have counted. Its energy hasn't been tested against measurement."], "structure": {"cell": {"a": 4.434, "c": 10.333}, "sites": [["La", "2g", 0, 0.5, 0.2446], ["Pt", "1a", 0, 0, 0], ["Pt", "1b", 0.5, 0.5, 0], ["Pt", "2g", 0, 0.5, 0.6395], ["Ga", "1c", 0.5, 0.5, 0.5], ["Ga", "2g", 0, 0.5, 0.8791], ["Sn", "1d", 0, 0, 0.5]], "relaxed_in": "r²SCAN", "starting_structure": "a calculated one from the Alexandria database"}, "values": {"unscreened_plasma_energy_of_free_electrons_eV": 4.37, "least_unscreened_plasma_energy_over_polarisations_eV": 2.75, "polarisation_of_plasmon_and_onset": "across c", "lowest_plasmon_eV": 13.18, "interband_onset_eV": null, "reflectance_percent": {"450 nm": 45, "550 nm": 52, "633 nm": 59, "650 nm": 60}, "permittivity_at_633_nm": {"ε1": -5.8, "ε2": 14}, "interband_ε2": {"0.5 eV": 65, "0.75 eV": 65, "1 eV": 39, "1.25 eV": 30, "1.5 eV": 19, "2 eV": 13, "3 eV": 7.1, "5 eV": 8.1}, "plasmonic_quality_−ε1/ε2_at_633_nm": 0.42, "colour_CIELAB": {"L*": 78, "a*": 0, "b*": 9, "C*": 9}, "sunlight_absorbed_by_an_opaque_piece_percent": 38, "daylight_through_a_10_nm_film_percent": 33, "width_of_hyperbolic_range_eV": 0.0, "absorption_of_a_small_sphere_in_water_um2_per_um3": {"400 to 700 nm": 24, "700 to 1350 nm": 5.5}, "mean_interband_ε2_from_800_to_2500_nm": 42}, "ground_state": {"method": "r²SCAN", "program": "dft", "energy_above_hull_meV_per_atom": 5, "magnetic_order": "none"}, "notes_on_the_results": {"notes": ["The free electrons' plasma energy is 4.37 eV (5.0 across c and 2.7 along c). The plasmon is given for light polarised across c, where the crystal conducts best. That polarisation's ε₁ first rises through zero at 3.15 eV, but with an ε₂ of 7.7 that is too damped to count as a plasmon. The lowest zero that is sharp, or has little loss, is the plasmon at 13.18 eV.", "Up to 8 eV, the mean ε₂ of the transitions between bands has a local peak of 9.3 at 4.5 eV. For light polarised across c, the ε₂ of the transitions between bands is already over 1 at 0.3 eV, the lowest energy that is looked at, so no onset is given. A clear window, in which it stays under 1 just above the plasmon, is looked for only where the plasmon lies under 5 eV.", "At 633 nm, by axis, ε is −3.6 + 15i across c and −10 + 10i along c. Depending on the polarisation, it reflects 55% across c and 68% along c, a contrast of 14 points by the unrounded values.", "The absorption of a small sphere of it in water has no strong, clear peak between 0.5 and 5 eV, but rises to 56 μm² per μm³ by 5 eV. The sphere's plasmon needs ε₁ near −3.5 and a small ε₂.", "From 5.28 eV to 6.30 eV, ε₁ is negative for one polarisation and positive for another, and that is the widest of several such stretches. But to count as hyperbolic it has to be larger in size than ε₂ in both, and no such range is 0.05 eV wide. Within that stretch it comes nearest at 5.56 eV, where ε is 0.92 + 6.6i across c and −2.7 + 8.7i along c."]}, "run_times": {"this_property": ["r²SCAN single point with independent-particle optics (10 atoms, 294 k-points, 147-point k-mesh for the optics, 181 bands, k·p interpolation between the k-points): 2.0 min on 4 vCPUs (AMD EPYC)."]}}